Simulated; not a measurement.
{"kind": "a ferroelectric domain wall in a random alloy", "material": "Al₀.₁₆₇Ga₀.₈₃₃N", "phase": "wurtzite (P6₃mc), whose non-polar parent has flat hexagonal layers. That phase is assumed, and needn't be the stable one, nor switch in practice", "condition": "on its own relaxed lattice", "wall": "180° wall on (10-10), the zigzag inversion boundary IDB*", "method": "Plane-wave PAW DFT at 0 K, with no applied field and no zero-point energy, in the DFT code, whose builds are named with the runs below. The main method is r²SCAN+rVV10, on whose forces the structures were relaxed. The periodic cell has 216 sites and two walls, and is 25 Å long. It holds one random arrangement (number 1), with the guests spread evenly over the planes, and its lattice is the single domain's, relaxed in the host's shape. The wall's energy is the mean of four walls, from two cells in which the domains have changed places, so that the alloy's local preference for either domain cancels. One wall was then put at four places, 2.7 Å apart, which climbing elastic bands join, with the wall held flat, so that all the rows of atoms in one plane reverse together. A wall that moves row by row meets lower barriers. The learned potential PET-MAD proposed starts and steps. It relaxed 6 shaken copies of each single domain, 11 of each place of the wall and several starting paths for each band, and DFT tried the lowest. A copy of a single domain in which a row had reversed wasn't counted, though in a rich alloy one can be lower. The values in r²SCAN, PBEsol, LDA and HSE06 are single points on the main method's structures, stretched as each one's lattice of the pure host is, which tend to agree better than separate relaxations would. In a rich alloy the pure host's stretch leaves the other methods under stress. The DFT code's energies are on a shifted 2×2×1 k-mesh, at a cutoff of 540 eV (510 in HSE06). Its search for lower electronic states was on for each of those points, which were closed shells, without spin.", "numerical_checks": "One arrangement in a small cell is only a sample. Along one series of AlScN the wall's energy strayed from a smooth trend by up to about 20%. Barriers hold only for the cell that is named, since in AlN eight lone defects' effects on one changed by 100% of their mean size, on average, in a cell of twice the area.", "series": ["The 180° wall on (10-10), the zigzag inversion boundary IDB*, in AlN alloyed with Ga, in arrangement 1, changing the share of its Al that is replaced", "The 180° wall on (10-10), the zigzag inversion boundary IDB*, in AlN with about 83% of its Al replaced, in arrangement 1, changing the guests"], "lab_check": "No measured barrier or binding energy was found, nor any directly measured wall energy, so those are unchecked. The main method met five of six marks on walls' structure and gap, which were set beforehand. At GaN's (10-10) wall one domain's Ga layers lie 7.5 pm along c from the other's N layers, against a measured 8 ± 1 (7% less), and the wall expands by 4.7 pm, against 0 ± 4, which is the miss (1.7% of the planes' spacing; Labat et al., doi:10.1021/acsnano.5b03857). That plane is lower than (11-20), as is seen. The gap there is unchanged within 0.4%, where luminescence suggests a fall of 0.55% (arXiv:1607.04036). That met its mark only barely, so small changes of a gap shouldn't be trusted. In GaN with 31% Sc, the steps between facing columns are 2% larger for the metals, and 15% smaller for N, than those imaged in a film that its authors modelled at that share (arXiv:2312.08645).", "wall_energy_mJ_per_m2": {"r²SCAN+rVV10": 333, "r²SCAN": 317, "PBEsol": 312, "LDA": 334, "HSE06": 311}, "mean_barrier_of_the_three_steps_in_both_directions_mJ_per_m2": {"r²SCAN+rVV10": 559, "r²SCAN": 557, "PBEsol": 525, "LDA": 554, "HSE06": 560}, "agreement": "The methods agree on the sign of the wall's energy, and span 7% of the largest value. The methods agree on the sign of the mean barrier to one step of the wall, and span 6% of the largest value.", "frame": "The wall lies in the xy plane, with the domain A above it and B below, and a step moves it upwards, so that B grows. From the non-polar parent, A's cations are shifted against its anions towards +x, and B's towards −x, and at a 90° wall both towards +z as well. A row is a line of atoms along x.", "steps": [{"band": 1, "cations_in_the_rows_that_reverse": {"Ga": 10, "Al": 2}, "barrier_upwards_and_downwards_eV": {"r²SCAN+rVV10": [3.4, 3.397], "r²SCAN": [3.394, 3.39], "PBEsol": [3.207, 3.206], "LDA": [3.329, 3.329], "HSE06": [3.41, 3.405]}}, {"band": 2, "cations_in_the_rows_that_reverse": {"Ga": 10, "Al": 2}, "barrier_upwards_and_downwards_eV": {"r²SCAN+rVV10": [3.382, 3.386], "r²SCAN": [3.375, 3.378], "PBEsol": [3.192, 3.193], "LDA": [3.316, 3.316], "HSE06": [3.387, 3.392]}}, {"band": 3, "cations_in_the_rows_that_reverse": {"Al": 2, "Ga": 10}, "barrier_upwards_and_downwards_eV": {"r²SCAN+rVV10": [3.438, 3.445], "r²SCAN": [3.432, 3.437], "PBEsol": [3.248, 3.253], "LDA": [3.373, 3.375], "HSE06": [3.445, 3.445]}}], "in_r²SCAN+rVV10": {"lattice_Å": {"a": 3.164, "c": 5.145}, "shift_between_the_domains_as_a_share_of_the_pure_host's": 1.074, "wall's_area_in_the_cell_Å2": 97.7, "pure_host's_wall_energy_mJ_per_m2": 257, "bonds_and_charges": {"about": "An ion's neighbours are the counter-ions within 1.27 times the mean of its three shortest bonds.", "in_a_single_domain": {"Ga": {"ions_by_number_of_neighbours": {"4": 90}, "shortest_mean_longest_bond_Å": [1.933, 1.943, 1.961], "least_and_most_Bader_charge": [1.66, 1.67]}, "N": {"least_and_most_Bader_charge": [-2.28, -1.67]}, "Al": {"ions_by_number_of_neighbours": {"4": 18}, "shortest_mean_longest_bond_Å": [1.885, 1.893, 1.908], "least_and_most_Bader_charge": [2.5, 2.5]}}, "within_2.9_Å_of_the_walls": {"Ga": {"ions_by_number_of_neighbours": {"4": 40}, "shortest_mean_longest_bond_Å": [1.913, 1.938, 1.996], "least_and_most_Bader_charge": [1.65, 1.68]}, "N": {"least_and_most_Bader_charge": [-2.09, -1.67]}, "Al": {"ions_by_number_of_neighbours": {"4": 8}, "shortest_mean_longest_bond_Å": [1.871, 1.887, 1.916], "least_and_most_Bader_charge": [2.5, 2.5]}}}}, "gap_on_the_k-mesh,_which_misses_Γ,_in_a_single_domain_and_with_the_walls_eV": {"r²SCAN+rVV10": [3.56, 3.59], "HSE06": [4.43, 4.46]}, "structure_in_r²SCAN+rVV10": {"about": "The atoms within 2.9 Å of the plane where the domains were joined, in Å.", "cell": [[10.291, 0.0, 0.0], [0.0, 9.491, 0.0], [-0.023, 1.581, 24.746]], "atoms": ["Ga -0.363 6.321 -1.843", "N 2.897 6.328 -1.855", "Ga -0.378 0.002 -1.838", "N 2.858 0.002 -1.847", "Ga -0.368 3.166 -1.844", "N 2.837 3.160 -1.901", "Al 4.785 6.319 -1.827", "N 7.992 6.320 -1.841", "Ga 4.793 -0.005 -1.828", "N 7.972 0.037 -1.824", "Ga 4.782 3.173 -1.831", "N 7.976 3.130 -1.819", "Ga 2.239 7.903 -0.967", "N 0.258 7.909 -0.963", "Ga 2.226 1.588 -0.974", "N 0.254 1.582 -0.958", "Ga 2.244 4.744 -0.978", "N 0.265 4.744 -0.961", "Ga 7.373 7.916 -0.960", "N 5.391 7.869 -0.971", "Al 7.364 1.580 -0.950", "N 5.453 1.586 -0.972", "Ga 7.355 4.737 -0.958", "N 5.360 4.779 -0.928", "Ga 0.317 7.917 0.981", "N 2.296 7.906 0.972", "Ga 0.317 1.573 0.981", "N 2.298 1.585 0.963", "Ga 0.335 4.743 0.974", "N 2.309 4.742 0.961", "Ga 5.475 7.901 0.971", "N 7.461 7.951 0.986", "Ga 5.492 1.583 0.968", "N 7.486 1.541 0.936", "Al 5.483 4.748 0.957", "N 7.390 4.740 0.985", "Ga 2.911 9.494 1.853", "N -0.325 9.491 1.900", "Ga 2.937 3.162 1.845", "N -0.300 3.166 1.856", "Ga 2.934 6.323 1.848", "N -0.299 6.323 1.856", "Al 8.072 9.501 1.841", "N 4.849 9.493 1.851", "Ga 8.055 3.149 1.841", "N 4.884 3.196 1.826", "Ga 8.056 6.330 1.839", "N 4.876 6.289 1.836"]}, "run_times": ["r²SCAN+rVV10 relaxation of the unit cell, with starts or steps proposed by the learned potential PET-MAD, and its Berry phases (4 atoms): 26 s on 8 vCPUs (AMD EPYC).", "r²SCAN+rVV10 relaxations and elastic bands of a clean wall in the DFT code, with starts or steps proposed by the learned potential PET-MAD (36 atoms): 259 s on 8 vCPUs (AMD EPYC).", "r²SCAN+rVV10 single points, with a search for lower electronic states, 2 runs (36 to 216 atoms): 39 to 952 s each on 8 vCPUs (AMD EPYC).", "r²SCAN+rVV10 relaxations of the alloy's two single domains, in the DFT code, with starts or steps proposed by the learned potential PET-MAD (216 atoms): 388 s on 8 vCPUs (AMD EPYC).", "r²SCAN+rVV10 relaxations of the alloy with the wall at one place, in the DFT code, with starts or steps proposed by the learned potential PET-MAD, 5 runs (216 atoms): 307 to 411 s each on 8 vCPUs (AMD EPYC).", "r²SCAN+rVV10 elastic bands of one step of the wall, in the DFT code, with starts or steps proposed by the learned potential PET-MAD, 3 runs (216 atoms): 1,645 to 1,787 s each on 8 vCPUs (AMD EPYC).", "r²SCAN relaxation of the unit cell, with starts or steps proposed by the learned potential PET-MAD, and its Berry phases (4 atoms): 22 s on 8 vCPUs (AMD EPYC).", "r²SCAN single points, with a search for lower electronic states (216 atoms): 752 s on 8 vCPUs (AMD EPYC).", "PBEsol relaxation of the unit cell, with starts or steps proposed by the learned potential PET-MAD, and its Berry phases (4 atoms): 20 s on 8 vCPUs (AMD EPYC).", "PBEsol single points, with a search for lower electronic states (216 atoms): 538 s on 8 vCPUs (AMD EPYC).", "LDA relaxation of the unit cell, with starts or steps proposed by the learned potential PET-MAD, and its Berry phases (4 atoms): 17 s on 8 vCPUs (AMD EPYC).", "LDA single points, with a search for lower electronic states (216 atoms): 531 s on 8 vCPUs (AMD EPYC).", "HSE06 relaxation of the unit cell, with starts or steps proposed by the learned potential PET-MAD (4 atoms): 19 s on 8 vCPUs (AMD EPYC).", "HSE06 single points, with a search for lower electronic states (216 atoms): 230 s on one H100."]}